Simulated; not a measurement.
{"formula": "Sr2IrPtZn6", "space_group": "Fm-3m", "property": "optical response and colour of a metal", "method": {"name": "r²SCAN", "program": "dft", "known_error": "In our tests on 21 metals, its reflectance near 633 nm missed the measured one by 4 percentage points in the median, but by 19 to 28 in copper, TiN and AuAl₂, and in an earlier test by 38 in VN."}, "notes": ["The spectrum is that of independent particles, without local fields or spin–orbit coupling. The free electrons' damping isn't calculated, but taken as 0.1 eV. The transitions between bands are smeared by 0.1 eV, and their lifetimes, which would smooth peaks and dips, are left out.", "A reflectance is a flat surface's at normal incidence, and the colour is that of its mirror reflection in daylight. They and ε are means over polarisations. The film is free-standing and has that mean ε, and the sunlight is AM1.5G. The sphere is far smaller than the wavelength, and a value for a range is a mean over photon energy.", "The lowest plasmon is taken as the first energy at which ε₁ rises through zero with an ε₂ under 2, or under 5 if that zero is sharp. The strongest peak of energy loss can lie far higher. Over 8 eV ε₁ often grazes zero, so the plasmon can be many eV wide, and another zero could have counted. Its energy hasn't been tested against measurement."], "values": {"unscreened_plasma_energy_of_free_electrons_eV": 4.01, "lowest_plasmon_eV": 12.3, "interband_onset_eV": null, "reflectance_percent": {"450 nm": 39, "550 nm": 34, "633 nm": 31, "650 nm": 30}, "permittivity_at_633_nm": {"ε1": 7.8, "ε2": 6.9}, "interband_ε2": {"0.5 eV": 3.6, "0.75 eV": 2.9, "1 eV": 4.0, "1.25 eV": 4.6, "1.5 eV": 5.1, "2 eV": 6.9, "3 eV": 13, "5 eV": 7.7}, "colour_CIELAB": {"L*": 65, "a*": 0, "b*": -6, "C*": 6}, "sunlight_absorbed_by_an_opaque_piece_percent": 61, "daylight_through_a_10_nm_film_percent": 43, "absorption_of_a_small_sphere_in_water_um2_per_um3": {"400 to 700 nm": 11, "700 to 1350 nm": 12}, "mean_interband_ε2_from_800_to_2500_nm": 4.0}, "structure": {"cell": {"a": 9.629}, "sites": [["Sr", "8c", 0.25, 0.25, 0.25], ["Ir", "4a", 0, 0, 0], ["Pt", "4b", 0.5, 0.5, 0.5], ["Zn", "24e", 0.2489, 0, 0]], "relaxed_in": "r²SCAN", "starting_structure": "a calculated one from the Alexandria database"}, "ground_state": {"method": "r²SCAN", "program": "dft", "energy_above_hull_meV_per_atom": 51, "magnetic_order": "none"}, "notes_on_the_results": {"notes": ["The mean ε₁ first rises through zero at 1.13 eV, but with an ε₂ of 5.5 that is too damped to count as a plasmon. The lowest zero that is sharp, or has little loss, is the plasmon at 12.30 eV.", "Up to 8 eV, the mean ε₂ of the transitions between bands has a local peak of 13 at 3.0 eV. It is already over 1 at 0.3 eV, the lowest energy that is looked at, so no onset is given. A clear window, in which it stays under 1 just above the plasmon, is looked for only where the plasmon lies under 5 eV.", "Between 0.5 and 5 eV, a small sphere of it in water absorbs with its most prominent peak at 1.01 eV, where its cross-section for each volume is 19 μm² per μm³ and ε is −2.9 + 5.5i. By 5 eV that cross-section has risen further, to 69. The sphere's plasmon needs ε₁ near −3.5 and a small ε₂."]}, "run_times": {"this_property": ["r²SCAN single point with independent-particle optics (10 atoms, 7×7×7 k-mesh, 148 bands, k·p interpolation between the k-points): 63 s on 4 vCPUs (AMD EPYC)."]}}